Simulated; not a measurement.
{"formula": "Tl3Re2OBr10", "space_group": "I4/mmm", "property": "altermagnetism and spin splitting", "method": {"name": "r²SCAN+rVV10", "program": "dft", "known_error": "Its classing of a given order agreed with a second analysis for all 137 antiferromagnets in our tests, so it is as sure as the calculated order and structure."}, "notes": ["The values leave out spin–orbit coupling.", "The remaining notes are on the crystal's structure and ground state.", "Without a U, the gap in r²SCAN+rVV10 of a compound with moments on an open d shell can be several times too narrow.", "The magnetic orders were compared without spin–orbit coupling, which is strong on Re, and can change which is lowest.", "r²SCAN+rVV10 can choose the wrong magnetic order, or give one to a crystal that really has none."], "caution": "The crystal's structure or ground state is in some doubt; see the notes after the results.", "structure": {"cell": {"a": 7.331, "c": 17.737}, "sites": [["Tl", "2a", 0, 0, 0], ["Tl", "4d", 0, 0.5, 0.25], ["Re", "4e", 0, 0, 0.3963], ["O", "2b", 0, 0, 0.5], ["Br", "4e", 0, 0, 0.253], ["Br", "16m", 0.2412, 0.2412, 0.3886]], "relaxed_in": "r²SCAN+rVV10", "starting_structure": "a calculated one, made by putting other elements into a structure from the Materials Project or the Crystallography Open Database and relaxing it with the learned potential PET-OMat"}, "values": {"is_altermagnet": false, "largest_spin_moment_within_a_sphere_μB": 0.98}, "ground_state": {"method": "r²SCAN+rVV10", "program": "dft", "energy_above_hull_meV_per_atom": 49, "magnetic_order": "antiferromagnetic"}, "notes_on_the_results": {"notes": ["In the calculated order, spins are opposed in all of the Re–Re pairs at 3.68 Å. The real crystal's pattern can be another.", "It isn't an altermagnet, since a translation takes one spin's atoms to the other's, which makes the two spins' bands the same at every k-point. None of the orders that were searched is one.", "The remaining notes are on the crystal's structure and ground state.", "A distortion to a lower symmetry shifts atoms by up to 0.05 Å, which is averaged out in the structure that is given.", "The ground state's band edges weren't searched for again with spin–orbit coupling, so its gap with that may be too wide."]}}